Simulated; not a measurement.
{"formula": "BaPd4Si4", "space_group": "I4/m", "property": "optical response and colour of a metal", "method": {"name": "r²SCAN", "program": "dft", "known_error": "In our tests on 21 metals, its reflectance near 633 nm missed the measured one by 4 percentage points in the median, but by 19 to 28 in copper, TiN and AuAl₂, and in an earlier test by 38 in VN."}, "notes": ["The spectrum is that of independent particles, without local fields or spin–orbit coupling. The free electrons' damping isn't calculated, but taken as 0.1 eV. The transitions between bands are smeared by 0.1 eV, and their lifetimes, which would smooth peaks and dips, are left out.", "A reflectance is a flat surface's at normal incidence, and the colour is that of its mirror reflection in daylight. They and ε are means over polarisations. The film is free-standing and has that mean ε, and the sunlight is AM1.5G. The sphere is far smaller than the wavelength, and a value for a range is a mean over photon energy.", "The lowest plasmon is taken as the first energy at which ε₁ rises through zero with an ε₂ under 2, or under 5 if that zero is sharp. The strongest peak of energy loss can lie far higher. Over 8 eV ε₁ often grazes zero, so the plasmon can be many eV wide, and another zero could have counted. Its energy hasn't been tested against measurement."], "caution": "The crystal's structure or ground state is in some doubt; see the notes after the results.", "values": {"unscreened_plasma_energy_of_free_electrons_eV": 1.96, "least_unscreened_plasma_energy_over_polarisations_eV": 1.64, "polarisation_of_plasmon_and_onset": "along c", "lowest_plasmon_eV": 12.23, "interband_onset_eV": null, "reflectance_percent": {"450 nm": 54, "550 nm": 51, "633 nm": 48, "650 nm": 47}, "permittivity_at_633_nm": {"ε1": 17, "ε2": 18}, "interband_ε2": {"0.5 eV": 25, "0.75 eV": 18, "1 eV": 11, "1.25 eV": 11, "1.5 eV": 12, "2 eV": 19, "3 eV": 17, "5 eV": 7.0}, "colour_CIELAB": {"L*": 76, "a*": -1, "b*": -3, "C*": 3}, "sunlight_absorbed_by_an_opaque_piece_percent": 53, "daylight_through_a_10_nm_film_percent": 19, "width_of_hyperbolic_range_eV": 0.0, "absorption_of_a_small_sphere_in_water_um2_per_um3": {"400 to 700 nm": 10, "700 to 1350 nm": 3.7}, "mean_interband_ε2_from_800_to_2500_nm": 14}, "structure": {"cell": {"a": 8.474, "c": 4.584}, "sites": [["Ba", "2a", 0, 0, 0], ["Pd", "8h", 0.1894, 0.334, 0], ["Si", "8h", 0.1162, 0.6098, 0]], "relaxed_in": "r²SCAN", "starting_structure": "a guess, made by putting other elements into another crystal's structure, and relaxing or resizing it with learned potentials"}, "ground_state": {"method": "r²SCAN", "program": "dft", "energy_above_hull_meV_per_atom": 0, "magnetic_order": "none"}, "notes_on_the_results": {"notes": ["The free electrons' plasma energy is 1.96 eV (1.6 across c and 2.5 along c). The plasmon is given for light polarised along c, where the crystal conducts best. That polarisation's ε₁ first rises through zero at 0.88 eV, but with an ε₂ of 17 that is too damped to count as a plasmon. The lowest zero that is sharp, or has little loss, is the plasmon at 12.23 eV.", "Up to 8 eV, the mean ε₂ of the transitions between bands has a local peak of 23 at 2.4 eV. For light polarised along c, the ε₂ of the transitions between bands is already over 1 at 0.3 eV, the lowest energy that is looked at, so no onset is given. A clear window, in which it stays under 1 just above the plasmon, is looked for only where the plasmon lies under 5 eV.", "The absorption of a small sphere of it in water has no strong, clear peak between 0.5 and 5 eV, but rises to 61 μm² per μm³ by 5 eV. The sphere's plasmon needs ε₁ near −3.5 and a small ε₂.", "From 6.40 eV to 7.21 eV, ε₁ is negative for one polarisation and positive for another, and that is the widest of several such stretches. But to count as hyperbolic it has to be larger in size than ε₂ in both, and no such range is 0.05 eV wide. Within that stretch it comes nearest at 6.80 eV, where ε is 0.42 + 5.6i across c and −1.3 + 5.4i along c.", "The remaining notes are on the crystal's structure and ground state.", "Learned potentials relaxed some other structures of this formula and put them higher, and DFT didn't calculate them, so one may still be lower."]}, "run_times": {"this_property": ["r²SCAN single point with independent-particle optics (9 atoms, 375 k-points, 124 bands, k·p interpolation between the k-points): 90 s on 4 vCPUs (AMD EPYC)."]}}